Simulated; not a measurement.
{"formula": "Hf3Ru2Au", "space_group": "P4/mmm", "property": "electric field gradients and quadrupole couplings", "method": {"name": "r²SCAN", "program": "dft", "known_error": "These runs use's own PAW data, which differ from the ground state's."}, "notes": ["The gradients are for atoms at rest. Vzz is the tensor's principal value of largest size. A coupling is the size of eQVzz/h, for the isotope's tabulated quadrupole moment Q (Stone, IAEA, INDC(NDS)-0833, 2021). A site's number counts its element's sites in the structure's order.", "Spin–orbit coupling is left out, which can move the gradients at and beside Hf and Au. In our tests it moved some heavy elements' by next to nothing, and Bi's in Bi₂Se₃ by over half."], "caution": "Some of these results are doubtful; see the notes after them.", "structure": {"cell": {"a": 3.213, "c": 10.317}, "sites": [["Hf", "1a", 0, 0, 0], ["Hf", "2g", 0, 0, 0.3164], ["Ru", "2h", 0.5, 0.5, 0.1595], ["Au", "1d", 0.5, 0.5, 0.5]], "relaxed_in": "r²SCAN", "starting_structure": "a calculated one from the Alexandria database"}, "values": {"sites": {"Hf1": {"Vzz_1e21_V_per_m2": -3.44, "asymmetry": 0.0, "isotope": "177Hf", "quadrupole_coupling_size_MHz": 281, "highest_NQR_line_MHz": 60.1}, "Hf2": {"Vzz_1e21_V_per_m2": 1.27, "asymmetry": 0.0, "isotope": "177Hf", "quadrupole_coupling_size_MHz": 103, "highest_NQR_line_MHz": 22.1}, "Ru": {"Vzz_1e21_V_per_m2": 0.46, "asymmetry": 0.0, "isotope": "101Ru", "quadrupole_coupling_size_MHz": 5.14, "highest_NQR_line_MHz": 1.54}, "Au": {"Vzz_1e21_V_per_m2": 1.44, "asymmetry": 0.0, "Vzz_axis": "along c", "isotope": "197Au", "quadrupole_coupling_size_MHz": 19.0, "highest_NQR_line_MHz": 9.51}}}, "ground_state": {"method": "r²SCAN", "program": "dft", "energy_above_hull_meV_per_atom": 65, "magnetic_order": "none"}, "notes_on_the_results": {"notes": ["At Au, a coarser mesh of k-points changes the gradient by 9%.", "By Löwdin's projections in the DFT code, Au's d orbitals hold 9.53 electrons, and dxy + dx²−y² − (dxz + dyz)/2 − dz² is +0.01, with z along the axis of Vzz. These counts move charge from anions to cations, so they compare only between sites with like neighbours, and to about 0.03 electron. A positive imbalance makes Vzz more positive, but uneven p orbitals, which aren't counted, often outweigh it.", "The gradient at Au is less sure than the known error says. Those of linear gold(I) were 11 to 38% too small, and those of square-planar gold(III) up to 1.9 mm/s off, most of all where the measured one is near zero.", "At Hf1, Hf2 and Ru, a coarser mesh of k-points may change the gradient by up to a quarter, or by 0.04 × 10²¹ V/m² where it is small."]}, "run_times": {"this_property": ["r²SCAN single point with electric field gradients (6 atoms, 3,888 k-points): 96 s on 4 vCPUs (Intel Xeon).", "r²SCAN single point with electric field gradients on a coarser k-mesh as a check (6 atoms, 1,800 k-points): 27 s on 4 vCPUs (Intel Xeon).", "r²SCAN single point (6 atoms, 864 k-points): 31 s on 4 vCPUs (AMD EPYC).", "Together these used 10 vCPU-minutes."]}}